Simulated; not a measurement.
{"material": "A free film of α (corundum, R-3c) Ga2O3 with (0001) faces, 6 layers of cations thick, at its crystal's own lattice, bare", "series": ["A free film of Ga2O3, about 1.5 nm thick, at its crystal's own lattice, bare. What changes is the phase and its face.", "A free film of a compound in the phase α (corundum, R-3c) with (0001) faces, 6 layers of cations thick, at its crystal's own lattice, bare. What changes is the compound.", "A free film of α (corundum, R-3c) Ga2O3 with (0001) faces, at its crystal's own lattice, bare. What changes is the thickness.", "A free film of α (corundum, R-3c) Ga2O3 with (0001) faces, 6 layers of cations thick, at its crystal's own lattice, with both faces ended alike. What changes is the ending."], "method": "Plane-wave PAW DFT in VASP 6.6.1, with static nuclei and a 600 eV cutoff, on a neutral periodic film of Ga12O18 with 14 Å of vacuum and a dipole correction. It was cut from the crystal's r²SCAN+rVV10 structure (indexed on a cell of 4.991, 4.991 and 13.437 Å at 90.0°, 90.0° and 120.0°), with a face of 4.991 × 4.991 Å at 60.0°. Energies are on a 2×4 k-mesh that is shifted off Γ. Levels are on a 4×4 one with Γ, which can miss a band's edge, and so are HSE06's energies, as differences from r²SCAN+rVV10's. One-shot HSE06 is HSE06's energy and levels on r²SCAN+rVV10's orbitals, without self-consistency. There is no vibrational energy, substrate or electrode. The learned potential PET-MAD, with an electrostatic term of ours, relaxed 307 arrangements of a face on 2 cuts of the crystal, with the inside held, and then 15 whole films. With its steps, r²SCAN+rVV10 relaxed 1 structure. No larger cell was searched, and no other phase unless the film fell into it. Every atom was free, with no symmetry. The other functionals' values are single points on that structure and on its crystal's. By our own marks, a film keeps its phase if at most a twentieth of its middle layers' bonds break, as few are new, and as vectors they lie within 0.35 Å of the crystal's on average. A bond that moves by over 1.2 Å counts as broken.", "known_errors": ["r²SCAN+rVV10's bare surface energies, as means over Wulff shapes, against 17 measured on oxides, nearly all by calorimetry on powders: 28% off on average (our mark is 25%), and 7 are too large in size; the changes between them are 79% off (mark 50%), and 37 of 49 go the right way. This missed our marks. The measurements disagree too: monoclinic ZrO2 has 3.45 J/m² by its heat of solution (Radha et al., 2009), and 1.93 by that of adsorbing water (Drazin and Castro, 2015).", "r²SCAN+rVV10's shifts of the outer atoms, against 18 from diffraction on TiO2, Al2O3, MgO and ZnO: 64% off on average (our mark is 40%), and 12 are too large in size; 16 of 18 have the right sign. This missed our marks.", "The crystals' ionisation energies in HSE06, one-shot or self-consistent, against 9 from photoemission on oxides and GaN: 7% off on average (our mark is 10%), and 3 are too large in size; the changes between them are 71% off (mark 50%), and 24 of 27 go the right way. This missed our marks.", "A search with twice the effort, from another seed, found a lower form, by over 0.02 J/m², in 0 of 40 bare films that keep their phase. The largest gain was 0.00 J/m², or 0% of their mean surface energy.", "The records give the forms so found, but a film with no such start may have missed as much.", "In PBEsol, Quantum ESPRESSO's energies for each area differ from VASP's by 1.1% on average, in 82 of our bare films.", "On average over the 11 of our bare Ga2O3 films that had both, one-shot HSE06 differs from self-consistent HSE06 by 0.3% in the energy for each area, +0.09 eV (+1.2%) in the ionisation energy and +0.02 eV (+0.5%) in the gap."], "thickness_at_the_crystal's_density_nm": 1.34, "r²SCAN+rVV10_phase": "Of the 48 bonds that its middle has as cut, it has broken 0, and it has made 0 new. As vectors they lie 0.06 Å from the crystal's. The coordination there is 5.7. So it keeps its phase.", "energies": {"about": "The film's energy over that of its crystal, for the area of its two faces, so it's their mean.", "surface_energy_J_per_m2": {"r²SCAN+rVV10": 1.502, "r²SCAN": 1.262, "PBEsol": 1.109, "LDA": 1.294, "one-shot HSE06": 1.065, "spread_as_percent_of_the_main_value": 29}, "the_compound's_usual_phase": "β (C2/m)", "the_film's_energy_over_that_phase's_crystal_meV_per_cation": {"r²SCAN+rVV10": 335.7, "r²SCAN": 311.7, "PBEsol": 273.6, "LDA": 284.1, "one-shot HSE06": 311.4}, "its_own_crystal's_part_of_that_meV_per_cation": {"r²SCAN+rVV10": -1.3, "r²SCAN": 28.6, "PBEsol": 24.7, "LDA": -6.1, "one-shot HSE06": 72.4}}, "r²SCAN+rVV10_stress": {"about": "The film's stress beyond its crystal's, as the mean of its two faces. It's positive where a face would shrink, and x is along the cell's first axis.", "surface_stress_N_per_m": {"xx": -2.91, "yy": -2.91, "xy": 0.01}}, "levels_eV": {"the_top's_vacuum_over_the_bottom's": {"r²SCAN+rVV10": -0.01, "r²SCAN": -0.01, "PBEsol": -0.01, "LDA": -0.01}, "about_the_edges": "Against the vacuum beside each face. The film's own edges are its last filled and first empty levels, wherever in the film they lie. The crystal's edges are those of the bulk, placed by the mean potential at the middle layers' cations, so they leave out surface states and confinement.", "the_film's_own_edges": {"r²SCAN+rVV10": {"top": {"ionisation_energy": 7.09, "electron_affinity": 3.59}, "bottom": {"ionisation_energy": 7.11, "electron_affinity": 3.6}, "gap": 3.51}, "one-shot HSE06": {"top": {"ionisation_energy": 7.92, "electron_affinity": 3.29}, "bottom": {"ionisation_energy": 7.94, "electron_affinity": 3.3}, "gap": 4.63}}, "the_crystal's_edges": {"r²SCAN+rVV10": {"top": {"ionisation_energy": 7.23, "electron_affinity": 3.72}, "bottom": {"ionisation_energy": 7.25, "electron_affinity": 3.73}, "gap": 3.51}, "one-shot HSE06": {"top": {"ionisation_energy": 8.02, "electron_affinity": 3.42}, "bottom": {"ionisation_energy": 8.03, "electron_affinity": 3.43}, "gap": 4.6}}}, "r²SCAN+rVV10_structure": {"about": "Coordinations are Hoppe's effective ones, with their weighted bond lengths. An anion's charge is Bader's, with its hydrogens'. A face's anions are those down to 1.2 Å under its outer layer of cations. As cut, each layer has cations at more than one height, and the spacings are between the layers' mean heights, not between single planes.", "space_group_within_0.05_A": "P-3", "its_cut_leaves_two_like_faces": true, "the_crystal": {"coordination": 5.7, "bond_A": 1.984, "bader_charge_e": 1.98, "anions": ["6 O on 4 cations at 2.00 Å, -1.32 e"]}, "layers_of_cations_from_the_top": {"coordination": [4.3, 5.9, 5.7, 5.7, 5.9, 4.3], "bond_A": [1.891, 1.988, 1.987, 1.987, 1.988, 1.891], "bader_charge_e": [1.91, 1.98, 1.97, 1.97, 1.98, 1.91]}, "spacings_between_them_A": [2.294, 2.281, 2.295, 1.779], "their_changes_from_the_crystal's_percent": [-20.4, 2.4, 1.8, 2.5, -20.6], "each_face's_anions_and_any_foreign_ones_inside": {"top": ["3 O on 3 cations at 1.89 Å, -1.26 e"], "bottom": ["3 O on 3 cations at 1.89 Å, -1.26 e"]}, "cell_A": [[4.991, 0.0, 0.0], [2.495, 4.322, 0.0], [0.0, 0.0, 25.4]], "fractional_positions": {"Ga": "0.3328 0.3340 0.7246; 0.6661 0.6674 0.6860; 0.9994 0.0007 0.6721; 0.3325 0.3345 0.5982; 0.6658 0.6679 0.5771; 0.9993 0.0011 0.5125; 0.3326 0.3344 0.4873; 0.6660 0.6678 0.4228; 0.9992 0.0013 0.4016; 0.3324 0.3349 0.3278; 0.6658 0.6683 0.3139; 0.9991 0.0016 0.2754", "O": "0.6957 0.9858 0.7211; 0.3181 0.6970 0.7210; 0.9846 0.3193 0.7210; 0.6668 0.3576 0.6327; 0.9751 0.6684 0.6327; 0.3561 0.9767 0.6327; 0.0280 0.3367 0.5438; 0.3348 0.6367 0.5438; 0.6348 0.0300 0.5438; 0.6970 0.3056 0.4560; 0.3038 0.9989 0.4560; 0.9971 0.6989 0.4560; 0.3567 0.6672 0.3672; 0.9758 0.3589 0.3672; 0.6650 0.9781 0.3672; 0.0138 0.6387 0.2789; 0.3473 0.0162 0.2788; 0.6362 0.3498 0.2788"}}, "run_times": ["a crystal's r²SCAN+rVV10 relaxation in VASP, with steps from PET-MAD, 2 runs (10 atoms): 616 to 629 s each on 16 vCPUs (AMD EPYC).", "a search of the faces with the learned potential PET-MAD, 3 runs (30 atoms): 75 to 154 s each on 16 vCPUs (AMD EPYC).", "a film's r²SCAN+rVV10 relaxation in VASP, with steps from PET-MAD (30 atoms): 682 s on 16 vCPUs (AMD EPYC).", "relaxations with the learned potential PET-MAD (30 atoms): 44 s on 8 vCPUs (AMD EPYC).", "a film's single points in VASP, in r²SCAN+rVV10, r²SCAN, PBEsol and the LDA, with Bader's charges by critic2 (30 atoms): 481 s on 16 vCPUs (Intel Xeon).", "a film's one-shot HSE06 single point in VASP, after one in r²SCAN+rVV10 (30 atoms): 1,054 s on 16 vCPUs (AMD EPYC).", "a crystal's single points in VASP, in r²SCAN+rVV10, r²SCAN, PBEsol and the LDA, with Bader's charges by critic2 (10 atoms): 404 s on 8 vCPUs (AMD EPYC).", "a crystal's one-shot HSE06 single point in VASP, after one in r²SCAN+rVV10, 3 runs (10 atoms): 357 to 464 s each on 16 vCPUs (AMD EPYC, Intel Xeon).", "a crystal's single points in VASP, in r²SCAN+rVV10, r²SCAN, PBEsol and the LDA, with Bader's charges by critic2, 2 runs (10 atoms): 281 to 400 s each on 16 vCPUs (AMD EPYC, Intel Xeon)."]}